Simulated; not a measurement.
{"formula": "BaNi2(PO4)2", "space_group": "R-3", "property": "lattice thermal conductivity", "of": {"temperature_K": 600}, "method": {"name": "the phonons' Boltzmann equation with three-phonon, four-phonon and isotope scattering but none by spins, and wave-like tunnelling between branches, on forces from r²SCAN+U", "program": "The DFT code, phono3py 4.13 and FourPhonon 1.3, with our own scripts for the force constants", "known_error": "In our test of r²SCAN near 300 K on 44 crystals that are bonded in three dimensions, it lay typically 13% above single crystals' measured values and 50% above polycrystals', and one in ten was off by a factor of 2. None of those was a metal or a magnet, or held hydrogen."}, "notes": ["The conductivity is a mean over directions, for the perfect lattice as it is at 0 K, whether or not that survives to this temperature.", "The force constants were fitted to the forces in 108 randomly displaced supercells, with Born charges found by perturbation theory with PBEsol+U, on the crystal as relaxed in that, with a U of 6.2 eV on Ni.", "The forces are those of the antiferromagnetic state that was calculated, at 0 K. Heat that the spins carry is left out, and so is their scattering of phonons. That scattering would lower the lattice's part, above all where the spins are disordered. In our test at 300 K, MnF₂, MnO and MnTe, and NiO and Fe₂O₃ with a U, came out at 0.7 to 1.4 times their measured conductivities, but Cr₂O₃ at 3.4 times.", "The strongest bonds set the cubic forces' share, which says little of a loosely held atom.", "The carriers' medians are weighted by the heat that each mode carries, and that of the free path needn't be the product of the other two. These medians follow whichever modes still carry the heat, so more scattering can raise them.", "The carriers' speed along a direction is only its part that way, and the figures that name no direction are of the mean.", "Branches are counted from the lowest at each wavevector.", "The phonons' mesh has 729 wavevectors, and a listed mode's share of the heat is that of all its equivalent wavevectors together. The modes nearest Γ also stand for the longer waves that the mesh misses, so their shares, and those of the lowest frequencies, depend on the mesh. The four-phonon rates are sampled at random, so the lifetime and share of a mode that is scattered mostly that way can be far off.", "Tunnelling between branches is in the conductivity, and is left out of the shares of the heat and of the medians.", "The grains' walls are taken to scatter every phonon. The values by axis within one grain have the bulk crystal's tunnelling.", "An element's sites are numbered in the order in which the structure lists them.", "The heat capacity and the diffusivity too are the vibrations' alone.", "Wavevectors q are in the reciprocal axes of the conventional cell.", "The remaining notes are on the crystal's structure and ground state.", "In our tests on oxides of divalent Mn or Ni, the gap in r²SCAN with a U was mostly too narrow, by up to 1.8 eV.", "r²SCAN+U can choose the wrong magnetic order, or give one to a crystal that really has none."], "structure": {"cell": {"a": 4.809, "c": 23.379}, "sites": [["Ba", "3a", 0, 0, 0], ["Ni", "6c", 0, 0, 0.1688], ["P", "6c", 0, 0, 0.4268], ["O", "6c", 0, 0, 0.362], ["O", "18f", 0.0088, 0.3111, 0.5517]], "relaxed_in": "r²SCAN+U (U = 2.4 eV on Ni)", "starting_structure": "a measured one from the Crystallography Open Database"}, "values": {"conductivity_W_per_m_K": 2.6, "conductivity_by_axis_W_per_m_K": {"a": 3.2, "b": 3.2, "c": 1.5}, "isotopically_pure_conductivity_W_per_m_K": 2.6, "conductivity_in_100_nm_grains_W_per_m_K": 2.3, "conductivity_by_axis_within_one_100_nm_grain_W_per_m_K": {"a": 2.8, "b": 2.8, "c": 1.2}, "frequency_below_which_heat_is_carried_in_100_nm_grains_cm-1": {"50%": 93, "90%": 299}, "percent_of_heat_by_the_lowest_three_branches_in_100_nm_grains": 49, "lattice_thermal_diffusivity_mm2_per_s": 0.87, "isochoric_heat_capacity_MJ_per_m3_K": 3.03, "heat_carriers": {"median_free_path_nm": 8.0, "median_speed_km_per_s": 2.8, "median_lifetime_ps": 2.6, "percent_of_heat_capacity_that_carries_half_the_heat": 1.4}, "heat_carriers_along_the_best_direction": {"median_speed_km_per_s": 2.3, "median_lifetime_ps": 2.1, "percent_of_heat_capacity_that_carries_half_the_heat": 0.92}, "heat_carriers_along_the_worst_direction": {"median_speed_km_per_s": 2.0, "median_lifetime_ps": 6.0, "percent_of_heat_capacity_that_carries_half_the_heat": 0.26}, "frequency_below_which_heat_is_carried_cm-1": {"50%": 75, "90%": 269}, "percent_of_heat_by_frequency_cm-1": {"0 to 100": 59, "100 to 200": 26, "200 to 300": 7, "300 to 400": 2, "400 to 500": 0, "500 to 600": 1, "600 to 700": 0, "700 to 800": 0, "800 to 900": 0, "900 to 1000": 1, "over 1000": 4}, "percent_of_heat_by_branch": {"1": 19, "2": 17, "3": 21, "4": 4, "5": 8, "6": 9, "7 to 39": 24}, "modes_that_carry_the_most_heat": [{"branch": 3, "at": "q = (1/9, 0, 0)", "equivalent_wavevectors": 6, "frequency_cm-1": 57, "speed_km_per_s": 5.7, "lifetime_ps": 6.3, "percent_of_heat": 4.2}, {"branch": 3, "at": "q = (1/9, 0, 1/3)", "equivalent_wavevectors": 6, "frequency_cm-1": 59, "speed_km_per_s": 5.3, "lifetime_ps": 6.9, "percent_of_heat": 3.2}, {"branch": 2, "at": "q = (0, 1/9, 1/3)", "equivalent_wavevectors": 6, "frequency_cm-1": 35, "speed_km_per_s": 3.2, "lifetime_ps": 18, "percent_of_heat": 3.1}, {"branch": 2, "at": "q = (1/9, 0, 0)", "equivalent_wavevectors": 6, "frequency_cm-1": 33, "speed_km_per_s": 3.5, "lifetime_ps": 12, "percent_of_heat": 3.0}, {"branch": 3, "at": "q = (0, 0, 1/3)", "equivalent_wavevectors": 2, "frequency_cm-1": 19, "speed_km_per_s": 4.0, "lifetime_ps": 54, "percent_of_heat": 2.7}, {"branch": 1, "at": "q = (1/9, 0, 0)", "equivalent_wavevectors": 6, "frequency_cm-1": 29, "speed_km_per_s": 3.2, "lifetime_ps": 12, "percent_of_heat": 2.5}, {"branch": 1, "at": "q = (0, 1/9, 1/3)", "equivalent_wavevectors": 6, "frequency_cm-1": 29, "speed_km_per_s": 2.8, "lifetime_ps": 18, "percent_of_heat": 2.4}, {"branch": 3, "at": "q = (0, 1/9, 1/3)", "equivalent_wavevectors": 6, "frequency_cm-1": 62, "speed_km_per_s": 5.4, "lifetime_ps": 4.7, "percent_of_heat": 2.4}], "heat_capacity_weighted_anharmonic_linewidth_percent_of_frequency": 3.6, "cubic_forces_at_classical_thermal_displacements_percent_of_harmonic": 19, "four_phonon_percent_of_heat_carrying_phonons_scattering": 15, "tunnelling_percent_of_conductivity": 15}, "ground_state": {"method": "r²SCAN+U", "program": "dft", "energy_above_hull_meV_per_atom": 0, "magnetic_order": "antiferromagnetic"}, "notes_on_the_results": {"notes": ["The conductivity would be 20% higher without four-phonon scattering, and unchanged in the relaxation-time approximation.", "Our own correction for the longest sound waves, which phono3py's mesh samples poorly, gives 9% of the conductivity.", "Tunnelling isn't calculated again for the mean values without four-phonon scattering, with one isotope of each element and in grains, but is held at 0.39 W/(m K).", "By the fitted force constants, the lowest optical mode at Γ is 88 cm⁻¹, moving the atoms mostly perpendicular to c, with 66% of its kinetic energy on Ba, 17% on Ni and 12% on O (12% on O2); and the lowest mode of the waves that double the cell, at q = (0, 0, 3/2), is 62 cm⁻¹, moving the atoms mostly perpendicular to c, with 46% of its kinetic energy on Ni, 37% on O (35% on O2) and 17% on P.", "A separate calculation of its harmonic spectrum, by frozen waves, found no imaginary mode at its own wavevectors."]}, "run_times": {"this_property": ["Drawing of randomly displaced supercells: 2 s on 4 vCPUs (AMD EPYC).", "r²SCAN+U single point, 106 runs (spin-polarised): from 10 s (39 atoms, 2×2×2 k-mesh) to 43 s (65 atoms, 12 k-points) on 16 vCPUs (AMD EPYC), summing to 32 min.", "r²SCAN+U single point, 6 runs (39 atoms, 6 k-points, spin-polarised): 24 to 30 s each on 4 vCPUs (AMD EPYC), summing to 2.7 min.", "PBEsol+U single point, 2 runs (13 atoms, spin-polarised): 9 s (64 k-points) and 33 s (256 k-points) on 4 vCPUs (AMD EPYC).", "PBEsol+U relaxation (13 atoms, 64 k-points, spin-polarised, 7 steps): 20 s on 4 vCPUs (AMD EPYC).", "PBEsol+U single point with band energies (13 atoms, 256 k-points, bands at 69 k-points, spin-polarised): 23 s on 16 vCPUs (AMD EPYC).", "PBEsol+U single point with band energies (13 atoms, 256 k-points, bands at 23 k-points, spin-polarised): 39 s on 4 vCPUs (AMD EPYC).", "PBEsol+U DFPT permittivity and Born charges with their ground state (13 atoms, 64 k-points, spin-polarised): 79 s on 16 vCPUs (AMD EPYC).", "phono3py and FourPhonon, phonon Boltzmann transport with three-phonon scattering and randomly sampled four-phonon processes, after a fit of force constants to given forces (13 atoms, 729 three-phonon q-points): 6.0 min on 16 vCPUs (AMD EPYC).", "Together these used 11 vCPU-hours."]}}